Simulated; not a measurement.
{"material": "amorphous Ti₃₇Si₃₃Nb₃₀ oxide", "nominal_atomic_percent": {"Nb": 9.52, "O": 68.25, "Si": 10.48, "Ti": 11.75}, "how_its_cells_were_made": "The learned potential PET-MAD-S 1.6 cooled 6 melts of about 102 atoms (starting temperature 3900 to 4200 K) at 86 to 92 K/ps, with its pressure corrected to DFT's, to 45% of their starting temperature, and then to 300 K in a few ps. VASP, in r²SCAN+rVV10 without spin, then relaxed each glass's atoms and volume at 0 K. Springs kept the hot anions from pairing. So fast a quench leaves more disorder than a real glass has, and the composition may really crystallise or unmix.", "cells": 6, "density": {"method": "The volume that VASP's r²SCAN+rVV10 gave after the learned potential's quench.", "known_error": "It was 4% from the measured density (root mean square) in 45 oxide glasses and dense films.", "g_per_cm3": 3.46}, "thermal_conductivity": {"method": "Calculated by the harmonic theory of Allen and Feldman, in r²SCAN+rVV10 without spin, by our plane-wave PAW DFT code. That relaxed each cell's atoms again at its volume, to 0.003 eV/Å, and found its force constants by perturbation theory, at 500 eV and Γ. They were interpolated to 4×4×4 wavevectors, with the long-ranged forces of the Born charges. A mode's diffusivity sums its couplings to the others by the heat flux, and we gave that sum's delta function a Gaussian's standard deviation of 1.2 to 1.3 meV, which is four spacings of the lower half of the modes. The modes have Bose–Einstein statistics, and the structure is frozen at every temperature. Anharmonicity, the long free paths of sound waves, any electrons' heat and a film's interfaces are left out.", "known_error": "It usually reads low, and it failed its check on films. For about 55 bulk oxide glasses at room temperature, it gave a median 0.8 of the measured value, and 0.65 to 1.1 for eight in ten. About a quarter of those were measured as diffusivities, which we multiplied by our own heat capacities. For 19 oxide and nitride films the median was 0.8 too, but that range was 0.5 to 1.6, and it predicted the changes between one laboratory's films no better than assuming none. In–Zn and In–Ga–Zn oxides read 0.45 to 0.75, and no oxide of Hf or Zr could be checked. Other temperatures are nearly unchecked, and the cold values can be much lower still, as Si₃N₄'s was at 100 K.", "numerical_tests": "In tests on three to fourteen oxide cells each, other k-points, a higher cutoff or HSE06 moved the value at 300 K by under 2%. Twice the atoms moved Al₂O₃'s by 2%, and SiO₂'s by −1 ± 8%. VASP's force constants, with our own sum, agreed within 3% in two cells.", "cautions": ["Some of these results are doubtful; see the notes after them."], "at_300_k_w_per_m_k": 0.848, "its_standard_error_over_the_cells": 0.02, "by_cell_at_300_k_w_per_m_k": {"1": 0.814, "2": 0.831, "3": 0.823, "4": 0.799, "5": 0.87, "6": 0.952}, "thermal_diffusivity_at_300_k_mm2_per_s": 0.405, "by_temperature_w_per_m_k": {"100 K": 0.422, "150 K": 0.584, "200 K": 0.7, "250 K": 0.784, "300 K": 0.848, "400 K": 0.934, "500 K": 0.987, "600 K": 1.02}, "notes_on_the_results": {"cautions": ["In cell 1, some interpolated modes away from Γ are imaginary, and are left out."]}}, "minimum_thermal_conductivity": {"method": "Cahill and Pohl's formula, for comparison, with the speeds of sound from Voigt's averages of VASP's r²SCAN+rVV10 elastic constants. For those a learned potential proposed how the ions follow a strain.", "known_error": "For about 75 oxides and nitrides, the value at 300 K was a median 1.0 times the measured one, and 0.7 to 1.6 for eight in ten. Such cells' Young's moduli average about a fifth under the measured ones, so the speeds are probably a tenth low.", "longitudinal_and_transverse_speeds_km_per_s": [5.39, 3.0], "at_300_k_w_per_m_k": 0.99, "at_high_temperature_w_per_m_k": 1.1}, "thermodynamics": {"method": "Our harmonic sums over the same r²SCAN+rVV10 modes of our DFT code, at constant volume.", "known_error": "They weren't checked against measurements. They leave out anharmonicity, expansion, the glass transition and the configurational entropy.", "heat_capacity_j_per_g_k": {"100 K": 0.232, "150 K": 0.36, "200 K": 0.461, "250 K": 0.541, "300 K": 0.604, "400 K": 0.692, "500 K": 0.746, "600 K": 0.781}, "vibrational_entropy_at_300_k_j_per_k_and_mole_of_atoms": 17.1, "zero_point_energy_mev_per_atom": 83.4}, "vibrations": {"method": "Our sums over the same harmonic r²SCAN+rVV10 modes and Allen–Feldman diffusivities of our DFT code, with the cells pooled. A participation ratio is 1 where all atoms share a mode's energy equally.", "known_error": "They weren't checked against measurements. In four cells of various glasses, VASP's wavenumbers agreed within about 5 cm⁻¹ (root mean square). So small a cell describes the lowest band poorly, and overstates a localised mode's participation ratio.", "columns": ["per cent of the modes", "their mean diffusivity in mm²/s", "per cent of the conductivity at 300 K", "their mean participation ratio at Γ", "per cent of the infrared intensity at Γ, by the Born charges of every cell"], "by_wavenumber_per_cm": {"0 to 100": [6.9, 0.734, 18.0, 0.35, 0.4], "100 to 200": [15.1, 0.523, 27.2, 0.45, 2.8], "200 to 300": [16.3, 0.417, 21.8, 0.45, 7.3], "300 to 400": [14.5, 0.323, 13.5, 0.42, 12.2], "400 to 500": [10.9, 0.244, 6.7, 0.33, 11.7], "500 to 600": [8.3, 0.238, 4.1, 0.29, 13.4], "600 to 700": [7.5, 0.277, 3.6, 0.27, 14.8], "700 to 800": [5.3, 0.294, 2.1, 0.22, 10.3], "800 to 900": [4.4, 0.271, 1.3, 0.17, 10.0], "900 to 1000": [5.4, 0.24, 1.0, 0.17, 9.3], "1000 to 1100": [4.2, 0.26, 0.7, 0.13, 6.1], "1100 to 1200": [1.1, 0.135, 0.1, 0.04, 1.4], "1200 to 1300": [0.1, 0.021, 0.0, 0.02, 0.2]}}, "dielectric_response": {"method": "Perturbation theory in r²SCAN+rVV10 by our DFT code, on a shifted 2×2×2 mesh, with the ions' part from the harmonic modes at Γ. One soft mode can dominate that part in a cell, so these are medians over every cell.", "known_error": "These weren't themselves checked against measurements. In 356 oxide cells both constants were a median 2% above those of a method in VASP, whose static constant erred by about 25% against measured oxides. That one was 1.6 to 1.8 times too high for five of nine films with much La or Zr, and only 0.4 to 0.6 of the four highest measured constants, those of Nb₂O₅, SrTa₂O₆, LaLuO₃ and a bismuth borate.", "electronic_dielectric_constant": 3.82, "static_dielectric_constant": 14.7, "mean_born_charges_e": {"Nb": 5.87, "O": -2.23, "Si": 3.91, "Ti": 4.73}}, "run_times": ["r²SCAN+rVV10 relaxation, perturbation theory with a field and Allen–Feldman sums in our DFT code, 6 runs (97 to 104 atoms): 413 to 622 s each on 16 vCPUs (AMD EPYC)."]}